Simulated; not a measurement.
{"formula": "C34H20", "space_group": "C2", "property": "band gap", "method": {"name": "HSE06, without phonons or spin–orbit coupling, but for the values that name the coupling", "program": "dft", "known_error": ""}, "notes": ["HSE06's band edges were sought on its k-mesh, at points where the ground state's bands lie at or near their edges, and where its own levels pointed to a narrower gap. So a place that symmetry doesn't fix is usually taken from those bands, and is only rough.", "Coordinates of k are in the reciprocal axes of the conventional cell."], "structure": {"cell": {"a": 16.265, "b": 8.418, "c": 10.895, "beta": 128.51}, "sites": [["C", "4c", 0.0161, 0, 0.0748], ["C", "4c", 0.0399, 0.5406, 0.7266], ["C", "4c", 0.0463, 0.0996, 0.7802], ["C", "4c", 0.051, 0.5316, 0.3887], ["C", "4c", 0.0587, 0.9949, 0.8909], ["C", "4c", 0.1201, 0.1077, 0.7556], ["C", "4c", 0.1281, 0.0103, 0.2143], ["C", "4c", 0.1439, 0.8898, 0.9682], ["C", "4c", 0.1363, 0.5358, 0.1727], ["C", "4c", 0.1587, 0.524, 0.5218], ["C", "4c", 0.1694, 0.9051, 0.3397], ["C", "4c", 0.1944, 0.1259, 0.2257], ["C", "4c", 0.2084, 0.0079, 0.8399], ["C", "4c", 0.2008, 0.6342, 0.6443], ["C", "4c", 0.2172, 0.8954, 0.9428], ["C", "4c", 0.2099, 0.5225, 0.1719], ["C", "4c", 0.2252, 0.4097, 0.5313], ["H", "4c", 0.0202, 0.1801, 0.2832], ["H", "4c", 0.0728, 0.5457, 0.1773], ["H", "4c", 0.1207, 0.5479, 0.8267], ["H", "4c", 0.1116, 0.1942, 0.6745], ["H", "4c", 0.1186, 0.8172, 0.3344], ["H", "4c", 0.153, 0.8041, 0.05], ["H", "4c", 0.1506, 0.7257, 0.6356], ["H", "4c", 0.1622, 0.2116, 0.1321], ["H", "4c", 0.1942, 0.3257, 0.4364], ["H", "4c", 0.2165, 0.3146, -0.0053]], "relaxed_in": "r²SCAN+rVV10", "starting_structure": "a measured one from the Crystallography Open Database"}, "values": {"band_gap_eV": 2.89, "gap_type": "direct", "valence_top_at": "near k = (0.6, 0, −0.39)", "conduction_bottom_at": "near k = (0.6, 0, −0.39)", "least_direct_gap_eV": 2.89, "band_gap_with_spin_orbit_eV": 2.89}, "ground_state": {"method": "r²SCAN+rVV10", "program": "dft", "energy_above_hull_meV_per_atom": 336, "band_gap_eV": 2.29, "magnetic_order": "none"}, "notes_on_the_results": {"notes": ["Spin–orbit coupling doesn't change the gap in r²SCAN on this structure, and so is taken not to change HSE06's.", "The remaining notes are on the crystal's structure and ground state.", "Its volume ends 8% smaller than in the measured structure from which it began. The calculation leaves out thermal and zero-point expansion."]}, "run_times": {"this_property": ["HSE06 single point with band energies (54 atoms, 3×3×3 k-mesh, bands at 9 k-points): 45 s on 32 vCPUs (AMD EPYC).", "r²SCAN single point, 2 runs (54 atoms): 17 s (72 k-points) and 19 s (24 k-points) on 16 vCPUs.", "r²SCAN single point with band energies, 3 runs (54 atoms, 24 k-points): from 19 s (bands at 36 k-points) to 29 s (bands at 48 k-points) on 16 vCPUs (AMD EPYC), summing to 70 s.", "r²SCAN+SOC single point with band energies (54 atoms, 24 k-points, with a search for the band edges over many further k-points): 89 s on 16 vCPUs (AMD EPYC).", "Together these used 76 vCPU-minutes.", "Of these, the runs added for a study of the band edges with spin–orbit coupling (methods run: r²SCAN, r²SCAN+SOC) used 52 vCPU-minutes.", "A calculation may also rest on runs that weren't added for it."]}}